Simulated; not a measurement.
{"material": "amorphous Nd₂Zn₂O₅ on Si", "family": "amorphous insulators on silicon, germanium and other cubic channels", "design": {"channel": "Si", "host": "Nd", "guest": "Zn", "share": 0.5, "nitrogen": 0}, "what": "one periodic stack of amorphous Nd₂Zn₂O₅ and Si(001), with two interfaces", "formula": "Nd26Zn26O81Si88", "method": "A stack is periodic, with two abrupt interfaces on Si(001), and has no native oxide, interlayer, hydrogen or fixed charge. The insulator has just enough extra anions to take the electrons of the faces' cut bonds. The insulator was melted and quenched between the faces by the learned potential PET-MAD, with every mass set to 25 u, under restraints that keep the channel whole, its back bonds free of anions, the anions apart and the film unpolarised. Then r²SCAN relaxed it for up to about eight steps at one k-point, with the channel's inner planes held, and lined up the two sides by the potentials at their atoms. The insulator's edges are medians over 6 cells of the glass alone, which PET-MAD quenched and r²SCAN relaxed. They are from PBE0 with 1/ε∞ of exact exchange, in one snapshot of PET-MAD's zero-point and 300 K vibrations. The channel's edges are HSE06's at r²SCAN's lattice, with the valence edge raised as spin–orbit coupling raises r²SCAN's. The code is our DFT code, but for the channel's lattice and spin–orbit shift and the glass's ε∞, which are VASP's.", "check_against_measurements": {"summary": "This method failed its check, against internal photoemission from one group on 12 channels and photoemission from seven groups on silicon. Between channels, a change in the insulator's conduction edge over the channel's valence edge was 0.68 eV off (root mean square), where 0.5 was allowed and predicting no change gives 0.70. A change of insulator was 0.69 eV off for electrons, against 0.64, and 0.87 for holes, against 0.92. Without silica, both were about twice as far off as predicting no change. Against internal photoemission, the conduction edges of insulators other than silica lay 0.5 eV too low on silicon, on average, and 0.5 eV too high on germanium. Barriers for holes were 0.7 eV too high on average, and Al₂O₃'s and HfO₂'s on silicon 0.9 to 2.3 eV too high. Nine of the alloy channels weren't compared, SiGe among them. The channel's gap, which the barrier for electrons subtracts, is unchecked, as are the density, the permittivity and the bonds.", "properties": {}}, "known_limit": "Where our DFT code holds a lanthanide's 4f shell in the core, it uses pslibrary's PAW files with an added f projector. That projector was set by agreement with VASP, so a repeat in VASP isn't wholly independent.", "caveats": ["The potential feels no long-range field, and it sets where the ions near the interface end up, and so the interface's dipole. Melting eight pairs again in r²SCAN moved their mean barriers by up to 0.7 eV, and the standard errors leave that out.", "A stack has a gap if r²SCAN gives it over 0.3 eV at its one k-point. The others are averaged in, and the mean is unsound if they are the majority.", "The learned potential treated Nd as La. DFT has Nd with its 4f shell in the core, so the edges leave out any 4f levels.", "By our own rule, a cell is partly crystallised if its cations' strongest Bragg peak is over half a perfect crystal's. Glassy ones have 0.15 to 0.4 of it, and some lie between.", "The hybrid's gaps of these glasses can miss those of real films by about 2 eV either way. Silica's is 9.9 eV against a measured 8.9 (Afanas'ev and Stesmans, 2000)."], "this_stack": {"electron_barrier_ev": 0.579, "hole_barrier_ev": 2.624, "r2scan_gap_at_one_k_point_ev": 1.036}, "mean_of_all_stacks": {"electron_barrier_ev": 0.673, "hole_barrier_ev": 2.53, "percent_with_a_gap": 70.0}, "partly_crystallised": false, "strongest_bragg_peak_of_the_cations": 0.255, "mean_atom_of_the_channel_faces": {"bonds_to_insulator_anions": 2.062, "bonds_to_insulator_cations": 0.0, "bonds_along_the_face": 0.0, "share_with_under_four_bonds": 0.0}, "largest_force_left_ev_angstrom": 0.185, "quench_ps": 15.0, "structure_from_learned_potential": {"lattice_angstrom": [[10.88, 0.0, 0.0], [0.0, 10.88, 0.0], [0.0, 0.0, 32.584]], "sites_fractional": [["Si", 0.0234, 0.0113, 0.4198], ["Si", 0.2275, 0.2313, 0.4158], ["Si", 0.9683, 0.4888, 0.4216], ["Si", 0.2796, 0.7648, 0.4208], ["Si", 0.4761, 0.9821, 0.4184], ["Si", 0.7697, 0.2689, 0.4184], ["Si", 0.5193, 0.522, 0.4165], ["Si", 0.7329, 0.7273, 0.4183], ["Si", 0.1187, 0.3822, 0.3796], ["Si", 0.3719, 0.1231, 0.3751], ["Si", 0.1291, 0.8685, 0.3783], ["Si", 0.3799, 0.6295, 0.3754], ["Si", 0.6238, 0.3721, 0.3765], ["Si", 0.8781, 0.1224, 0.3786], ["Si", 0.6238, 0.8748, 0.3784], ["Si", 0.8726, 0.6247, 0.375], ["Si", 0.0002, 0.2516, 0.3354], ["Si", 0.2475, 0.9965, 0.334], ["Si", 0.0011, 0.7499, 0.3349], ["Si", 0.249, 0.5011, 0.336], ["Si", 0.499, 0.2486, 0.3344], ["Si", 0.75, 0.0001, 0.336], ["Si", 0.503, 0.753, 0.3336], ["Si", 0.7482, 0.4983, 0.3337], ["Si", 0.125, 0.125, 0.2922], ["Si", 0.375, 0.375, 0.2922], ["Si", 0.125, 0.625, 0.2922], ["Si", 0.375, 0.875, 0.2922], ["Si", 0.625, 0.125, 0.2922], ["Si", 0.875, 0.375, 0.2922], ["Si", 0.625, 0.625, 0.2922], ["Si", 0.875, 0.875, 0.2922], ["Si", 0.0, 0.0, 0.2504], ["Si", 0.25, 0.25, 0.2504], ["Si", 0.0, 0.5, 0.2504], ["Si", 0.25, 0.75, 0.2504], ["Si", 0.5, 0.0, 0.2504], ["Si", 0.75, 0.25, 0.2504], ["Si", 0.5, 0.5, 0.2504], ["Si", 0.75, 0.75, 0.2504], ["Si", 0.125, 0.375, 0.2087], ["Si", 0.375, 0.125, 0.2087], ["Si", 0.125, 0.875, 0.2087], ["Si", 0.375, 0.625, 0.2087], ["Si", 0.625, 0.375, 0.2087], ["Si", 0.875, 0.125, 0.2087], ["Si", 0.625, 0.875, 0.2087], ["Si", 0.875, 0.625, 0.2087], ["Si", 0.0, 0.25, 0.1669], ["Si", 0.25, 0.0, 0.1669], ["Si", 0.0, 0.75, 0.1669], ["Si", 0.25, 0.5, 0.1669], ["Si", 0.5, 0.25, 0.1669], ["Si", 0.75, 0.0, 0.1669], ["Si", 0.5, 0.75, 0.1669], ["Si", 0.75, 0.5, 0.1669], ["Si", 0.125, 0.125, 0.1252], ["Si", 0.375, 0.375, 0.1252], ["Si", 0.125, 0.625, 0.1252], ["Si", 0.375, 0.875, 0.1252], ["Si", 0.625, 0.125, 0.1252], ["Si", 0.875, 0.375, 0.1252], ["Si", 0.625, 0.625, 0.1252], ["Si", 0.875, 0.875, 0.1252], ["Si", 0.9962, 0.0036, 0.0828], ["Si", 0.2481, 0.2533, 0.0819], ["Si", 0.9973, 0.5028, 0.0839], ["Si", 0.249, 0.7508, 0.0843], ["Si", 0.4953, 0.0069, 0.0844], ["Si", 0.7473, 0.2541, 0.0807], ["Si", 0.5043, 0.4992, 0.0826], ["Si", 0.7476, 0.7529, 0.0816], ["Si", 0.1195, 0.3787, 0.0409], ["Si", 0.3759, 0.1311, 0.0398], ["Si", 0.1188, 0.8725, 0.0436], ["Si", 0.3771, 0.6288, 0.0426], ["Si", 0.6172, 0.3733, 0.0374], ["Si", 0.8807, 0.1307, 0.0378], ["Si", 0.6173, 0.8855, 0.0422], ["Si", 0.8774, 0.6279, 0.0404], ["Si", 0.9829, 0.2832, 0.9934], ["Si", 0.2573, 0.984, 0.0048], ["Si", 0.0253, 0.7287, 0.9985], ["Si", 0.2297, 0.5227, 0.0026], ["Si", 0.4975, 0.1837, 0.9813], ["Si", 0.7273, 0.0241, 0.0008], ["Si", 0.4699, 0.7843, 0.0014], ["Si", 0.7716, 0.4843, 0.0], ["Zn", 0.4196, 0.6411, 0.8636], ["O", 0.6093, 0.6473, 0.5313], ["O", 0.6075, 0.1853, 0.7591], ["O", 0.6594, 0.8386, 0.6114], ["Zn", 0.2722, 0.1171, 0.6584], ["O", 0.5274, 0.0465, 0.4598], ["Nd", 0.0496, 0.75, 0.4985], ["O", 0.3534, 0.3156, 0.7733], ["O", 0.0917, 0.7399, 0.646], ["Zn", 0.2669, 0.4327, 0.739], ["Nd", 0.5044, 0.5121, 0.9505], ["Zn", 0.1121, 0.603, 0.7546], ["Zn", 0.745, 0.9955, 0.6206], ["O", 0.6349, 0.6137, 0.4303], ["Zn", 0.9886, 0.1237, 0.614], ["O", 0.9473, 0.6586, 0.7669], ["O", 0.8792, 0.8395, 0.8824], ["O", 0.3093, 0.7673, 0.8765], ["Zn", 0.2108, 0.8023, 0.6864], ["Nd", 0.7236, 0.7547, 0.9182], ["O", 0.8116, 0.3967, 0.5536], ["O", 0.9523, 0.5183, 0.6369], ["O", 0.1255, 0.1236, 0.4292], ["O", 0.1726, 0.6623, 0.5517], ["O", 0.4644, 0.0682, 0.9502], ["Zn", 0.5818, 0.8227, 0.8319], ["Zn", 0.1535, 0.0179, 0.7402], ["O", 0.5382, 0.9044, 0.7183], ["Nd", 0.509, 0.9822, 0.5622], ["O", 0.9258, 0.9587, 0.6146], ["Nd", 0.4135, 0.3093, 0.5989], ["O", 0.1521, 0.9804, 0.6813], ["Nd", 0.7807, 0.37, 0.6306], ["O", 0.8306, 0.5034, 0.8528], ["O", 0.7375, 0.7413, 0.8187], ["Nd", 0.2203, 0.1897, 0.8072], ["O", 0.3763, 0.1486, 0.5366], ["O", 0.7175, 0.5809, 0.6385], ["O", 0.985, 0.5532, 0.4658], ["O", 0.1983, 0.0369, 0.9623], ["O", 0.6994, 0.9606, 0.526], ["Nd", 0.1666, 0.5227, 0.6408], ["O", 0.6643, 0.2888, 0.8657], ["O", 0.3511, 0.8719, 0.9882], ["O", 0.2415, 0.7, 0.4633], ["O", 0.6422, 0.6013, 0.7316], ["O", 0.0846, 0.1874, 0.7414], ["Zn", 0.9944, 0.9016, 0.6662], ["O", 0.2418, 0.5454, 0.7927], ["Nd", 0.8768, 0.9796, 0.8283], ["Nd", 0.479, 0.2697, 0.4857], ["Nd", 0.4426, 0.7065, 0.7327], ["O", 0.2897, 0.4637, 0.9616], ["O", 0.8523, 0.2037, 0.807], ["Nd", 0.2244, 0.833, 0.5921], ["O", 0.6003, 0.9264, 0.8765], ["O", 0.6488, 0.1496, 0.9858], ["Zn", 0.6559, 0.4689, 0.8581], ["O", 0.9979, 0.9625, 0.4655], ["Nd", 0.8664, 0.7142, 0.6103], ["O", 0.7195, 0.5549, 0.9595], ["O", 0.3901, 0.5137, 0.7065], ["Nd", 0.1767, 0.0991, 0.508], ["O", 0.2235, 0.2877, 0.6469], ["Nd", 0.218, 0.8082, 0.813], ["Nd", 0.9057, 0.3143, 0.8683], ["Zn", 0.7131, 0.9194, 0.7114], ["O", 0.0381, 0.2419, 0.9488], ["O", 0.8676, 0.6954, 0.5404], ["Nd", 0.3308, 0.9506, 0.9085], ["O", 0.4586, 0.7276, 0.8065], ["Zn", 0.716, 0.791, 0.5205], ["O", 0.7891, 0.7587, 0.4629], ["Nd", 0.8488, 0.1765, 0.7313], ["Zn", 0.7001, 0.0556, 0.4804], ["Zn", 0.1709, 0.5106, 0.8476], ["Zn", 0.5822, 0.154, 0.6592], ["Nd", 0.2549, 0.2921, 0.9154], ["O", 0.715, 0.22, 0.4625], ["O", 0.2782, 0.2648, 0.4612], ["O", 0.578, 0.4531, 0.8017], ["O", 0.3448, 0.4706, 0.8707], ["Zn", 0.4013, 0.4392, 0.8142], ["O", 0.3569, 0.5196, 0.602], ["O", 0.1582, 0.9176, 0.5336], ["O", 0.4299, 0.1245, 0.6903], ["O", 0.374, 0.7706, 0.6619], ["Zn", 0.0459, 0.7728, 0.8944], ["O", 0.3108, 0.0156, 0.774], ["Nd", 0.5284, 0.666, 0.6169], ["O", 0.4148, 0.7789, 0.5669], ["O", 0.0536, 0.931, 0.7841], ["Zn", 0.9335, 0.2942, 0.5493], ["O", 0.6224, 0.1228, 0.6009], ["O", 0.8717, 0.381, 0.9826], ["O", 0.485, 0.2946, 0.9472], ["O", 0.373, 0.8799, 0.433], ["O", 0.5769, 0.5996, 0.8881], ["O", 0.4761, 0.3965, 0.5397], ["O", 0.5697, 0.3362, 0.65], ["O", 0.8096, 0.9668, 0.76], ["Zn", 0.4468, 0.9406, 0.6668], ["Zn", 0.8979, 0.6478, 0.8276], ["Nd", 0.9845, 0.011, 0.9362], ["O", 0.5257, 0.7371, 0.9582], ["Nd", 0.5523, 0.3798, 0.723], ["O", 0.7744, 0.3729, 0.7074], ["O", 0.0695, 0.6596, 0.8501], ["O", 0.3152, 0.1434, 0.8708], ["O", 0.3599, 0.0103, 0.6182], ["O", 0.1296, 0.6255, 0.9872], ["Nd", 0.3769, 0.5983, 0.5251], ["Nd", 0.8438, 0.575, 0.7061], ["Nd", 0.7618, 0.5369, 0.5017], ["O", 0.4628, 0.4768, 0.4596], ["Zn", 0.6682, 0.2464, 0.8088], ["O", 0.7633, 0.959, 0.9569], ["O", 0.8574, 0.111, 0.8898], ["O", 0.862, 0.382, 0.4331], ["O", 0.9484, 0.2329, 0.657], ["O", 0.7323, 0.0706, 0.6779], ["Nd", 0.6413, 0.1135, 0.9064], ["O", 0.1085, 0.4669, 0.7115], ["O", 0.8636, 0.8092, 0.6931], ["Zn", 0.4692, 0.0667, 0.747], ["O", 0.2178, 0.7471, 0.7413], ["Zn", 0.9315, 0.8334, 0.7508], ["O", 0.1146, 0.9399, 0.882], ["Zn", 0.0937, 0.2824, 0.6904], ["Zn", 0.6546, 0.6134, 0.7902], ["O", 0.9851, 0.7849, 0.9542], ["O", 0.1205, 0.3373, 0.8577], ["O", 0.0442, 0.1812, 0.5594]]}, "structure_after_r2scan": {"lattice_angstrom": [[10.88, 0.0, 0.0], [0.0, 10.88, 0.0], [0.0, 0.0, 32.584]], "sites_fractional": [["Si", 0.0272, 0.004, 0.4208], ["Si", 0.2267, 0.2255, 0.4172], ["Si", 0.9677, 0.4856, 0.4218], ["Si", 0.2804, 0.7628, 0.4196], ["Si", 0.4723, 0.9829, 0.4178], ["Si", 0.7671, 0.2681, 0.4199], ["Si", 0.5201, 0.517, 0.4166], ["Si", 0.7326, 0.7209, 0.4211], ["Si", 0.1193, 0.3783, 0.3809], ["Si", 0.3696, 0.1224, 0.3745], ["Si", 0.1294, 0.8656, 0.3775], ["Si", 0.3819, 0.6267, 0.3754], ["Si", 0.6248, 0.3697, 0.3765], ["Si", 0.8781, 0.1194, 0.381], ["Si", 0.6248, 0.8729, 0.3806], ["Si", 0.871, 0.6229, 0.3759], ["Si", 0.9994, 0.2495, 0.3363], ["Si", 0.2463, 0.9952, 0.3334], ["Si", 0.9993, 0.7479, 0.3348], ["Si", 0.2485, 0.4994, 0.3362], ["Si", 0.4984, 0.248, 0.3342], ["Si", 0.7498, 0.999, 0.3369], ["Si", 0.5039, 0.7527, 0.334], ["Si", 0.7478, 0.4976, 0.3337], ["Si", 0.125, 0.125, 0.2922], ["Si", 0.375, 0.375, 0.2922], ["Si", 0.125, 0.625, 0.2922], ["Si", 0.375, 0.875, 0.2922], ["Si", 0.625, 0.125, 0.2922], ["Si", 0.875, 0.375, 0.2922], ["Si", 0.625, 0.625, 0.2922], ["Si", 0.875, 0.875, 0.2922], ["Si", 0.0, 0.0, 0.2504], ["Si", 0.25, 0.25, 0.2504], ["Si", 0.0, 0.5, 0.2504], ["Si", 0.25, 0.75, 0.2504], ["Si", 0.5, 0.0, 0.2504], ["Si", 0.75, 0.25, 0.2504], ["Si", 0.5, 0.5, 0.2504], ["Si", 0.75, 0.75, 0.2504], ["Si", 0.125, 0.375, 0.2087], ["Si", 0.375, 0.125, 0.2087], ["Si", 0.125, 0.875, 0.2087], ["Si", 0.375, 0.625, 0.2087], ["Si", 0.625, 0.375, 0.2087], ["Si", 0.875, 0.125, 0.2087], ["Si", 0.625, 0.875, 0.2087], ["Si", 0.875, 0.625, 0.2087], ["Si", 0.0, 0.25, 0.1669], ["Si", 0.25, 0.0, 0.1669], ["Si", 0.0, 0.75, 0.1669], ["Si", 0.25, 0.5, 0.1669], ["Si", 0.5, 0.25, 0.1669], ["Si", 0.75, 0.0, 0.1669], ["Si", 0.5, 0.75, 0.1669], ["Si", 0.75, 0.5, 0.1669], ["Si", 0.125, 0.125, 0.1252], ["Si", 0.375, 0.375, 0.1252], ["Si", 0.125, 0.625, 0.1252], ["Si", 0.375, 0.875, 0.1252], ["Si", 0.625, 0.125, 0.1252], ["Si", 0.875, 0.375, 0.1252], ["Si", 0.625, 0.625, 0.1252], ["Si", 0.875, 0.875, 0.1252], ["Si", 0.9965, 0.0025, 0.0826], ["Si", 0.2518, 0.2511, 0.0807], ["Si", 0.9994, 0.5005, 0.0839], ["Si", 0.2481, 0.7507, 0.0837], ["Si", 0.4987, 0.0028, 0.0836], ["Si", 0.7449, 0.2546, 0.0809], ["Si", 0.5039, 0.4996, 0.0823], ["Si", 0.7478, 0.7519, 0.0816], ["Si", 0.1215, 0.3775, 0.0401], ["Si", 0.383, 0.1268, 0.0384], ["Si", 0.1168, 0.8718, 0.0421], ["Si", 0.3739, 0.6262, 0.0416], ["Si", 0.6111, 0.3685, 0.0373], ["Si", 0.8776, 0.1291, 0.0381], ["Si", 0.6162, 0.8787, 0.0398], ["Si", 0.8745, 0.6225, 0.0413], ["Si", 0.9797, 0.2814, 0.9944], ["Si", 0.2599, 0.9832, 0.0044], ["Si", 0.0182, 0.7237, 0.9994], ["Si", 0.2275, 0.5228, 0.0002], ["Si", 0.496, 0.1653, 0.9764], ["Si", 0.7273, 0.021, 0.9995], ["Si", 0.4657, 0.7766, 0.9984], ["Si", 0.7656, 0.4788, 0.0019], ["Zn", 0.4474, 0.6415, 0.8588], ["O", 0.6246, 0.6256, 0.5367], ["O", 0.6115, 0.1696, 0.7581], ["O", 0.6844, 0.8103, 0.6082], ["Zn", 0.2815, 0.0929, 0.657], ["O", 0.5171, 0.0525, 0.4594], ["Nd", 0.0583, 0.7421, 0.4991], ["O", 0.365, 0.2956, 0.7799], ["O", 0.1142, 0.7198, 0.6458], ["Zn", 0.2838, 0.4099, 0.7443], ["Nd", 0.4988, 0.4989, 0.9426], ["Zn", 0.1297, 0.5808, 0.7522], ["Zn", 0.7541, 0.9709, 0.6207], ["O", 0.6342, 0.6074, 0.4327], ["Zn", 0.9972, 0.0989, 0.6141], ["O", 0.9675, 0.6284, 0.7653], ["O", 0.8734, 0.7751, 0.8746], ["O", 0.3531, 0.7855, 0.8644], ["Zn", 0.2351, 0.7905, 0.6849], ["Nd", 0.7338, 0.7401, 0.9254], ["O", 0.8245, 0.3863, 0.5561], ["O", 0.961, 0.5049, 0.6445], ["O", 0.1263, 0.1176, 0.4316], ["O", 0.1872, 0.6419, 0.5464], ["O", 0.4782, 0.0507, 0.9432], ["Zn", 0.6144, 0.8105, 0.8238], ["Zn", 0.149, 0.9933, 0.744], ["O", 0.5475, 0.8808, 0.7195], ["Nd", 0.503, 0.974, 0.561], ["O", 0.9376, 0.9337, 0.6171], ["Nd", 0.4137, 0.3075, 0.601], ["O", 0.1608, 0.9589, 0.6849], ["Nd", 0.7955, 0.3579, 0.6321], ["O", 0.8488, 0.4813, 0.8483], ["O", 0.7664, 0.7331, 0.8001], ["Nd", 0.2303, 0.1696, 0.8083], ["O", 0.3782, 0.137, 0.5378], ["O", 0.7258, 0.5604, 0.6378], ["O", 0.9896, 0.5508, 0.4658], ["O", 0.2043, 0.0479, 0.9626], ["O", 0.6851, 0.9472, 0.5229], ["Nd", 0.1806, 0.505, 0.6485], ["O", 0.6821, 0.2738, 0.8674], ["O", 0.3495, 0.8695, 0.9851], ["O", 0.2444, 0.6962, 0.4623], ["O", 0.6465, 0.5677, 0.7289], ["O", 0.0831, 0.1637, 0.743], ["Zn", 0.0071, 0.8741, 0.6687], ["O", 0.2596, 0.5355, 0.7942], ["Nd", 0.871, 0.9528, 0.8295], ["Nd", 0.4729, 0.2656, 0.4869], ["Nd", 0.4585, 0.6785, 0.7287], ["O", 0.2861, 0.464, 0.9587], ["O", 0.8545, 0.1846, 0.8051], ["Nd", 0.2385, 0.7999, 0.5899], ["O", 0.6553, 0.928, 0.8628], ["O", 0.6496, 0.1442, 0.9816], ["Zn", 0.6769, 0.456, 0.8591], ["O", 0.0125, 0.946, 0.4661], ["Nd", 0.8764, 0.695, 0.6128], ["O", 0.7103, 0.5477, 0.961], ["O", 0.3979, 0.4845, 0.7073], ["Nd", 0.181, 0.0842, 0.5094], ["O", 0.2335, 0.2648, 0.647], ["Nd", 0.2234, 0.778, 0.8095], ["Nd", 0.9173, 0.2902, 0.8615], ["Zn", 0.7227, 0.8999, 0.7118], ["O", 0.0357, 0.2362, 0.9498], ["O", 0.8834, 0.6851, 0.5425], ["Nd", 0.3222, 0.9426, 0.9079], ["O", 0.5034, 0.6939, 0.8011], ["Zn", 0.7213, 0.7795, 0.5257], ["O", 0.7918, 0.7451, 0.466], ["Nd", 0.855, 0.1559, 0.731], ["Zn", 0.6899, 0.0505, 0.4793], ["Zn", 0.1894, 0.4963, 0.8489], ["Zn", 0.5931, 0.134, 0.6577], ["Nd", 0.2455, 0.2775, 0.9187], ["O", 0.7059, 0.2189, 0.4634], ["O", 0.2784, 0.2553, 0.4629], ["O", 0.5966, 0.4262, 0.8026], ["O", 0.3699, 0.4715, 0.8732], ["Zn", 0.4213, 0.4213, 0.8181], ["O", 0.3592, 0.5085, 0.6083], ["O", 0.1652, 0.9024, 0.5362], ["O", 0.4399, 0.098, 0.6886], ["O", 0.3987, 0.747, 0.6602], ["Zn", 0.0402, 0.7516, 0.8964], ["O", 0.3131, 0.9987, 0.775], ["Nd", 0.5463, 0.6465, 0.6093], ["O", 0.4267, 0.7653, 0.5618], ["O", 0.0573, 0.9015, 0.7895], ["Zn", 0.9389, 0.2753, 0.5501], ["O", 0.6286, 0.0906, 0.6009], ["O", 0.8687, 0.3787, 0.9838], ["O", 0.4649, 0.2827, 0.9467], ["O", 0.3705, 0.8798, 0.4326], ["O", 0.6018, 0.5958, 0.8861], ["O", 0.4587, 0.394, 0.5402], ["O", 0.5806, 0.3144, 0.6483], ["O", 0.8248, 0.955, 0.7586], ["Zn", 0.4591, 0.9188, 0.6668], ["Zn", 0.9092, 0.6379, 0.8297], ["Nd", 0.9925, 0.0067, 0.9405], ["O", 0.5181, 0.7244, 0.955], ["Nd", 0.5677, 0.359, 0.7204], ["O", 0.784, 0.3515, 0.707], ["O", 0.0938, 0.6471, 0.8521], ["O", 0.3009, 0.126, 0.8733], ["O", 0.3604, 0.978, 0.6183], ["O", 0.1258, 0.6262, 0.9849], ["Nd", 0.3797, 0.5891, 0.5202], ["Nd", 0.85, 0.5556, 0.7076], ["Nd", 0.7847, 0.5316, 0.5044], ["O", 0.459, 0.468, 0.4588], ["Zn", 0.6722, 0.2403, 0.8076], ["O", 0.7688, 0.9544, 0.9557], ["O", 0.8778, 0.0884, 0.8883], ["O", 0.8592, 0.3814, 0.4359], ["O", 0.9574, 0.2126, 0.6563], ["O", 0.7413, 0.0491, 0.6778], ["Nd", 0.6617, 0.0947, 0.9037], ["O", 0.1286, 0.4349, 0.7146], ["O", 0.8709, 0.7813, 0.6934], ["Zn", 0.4756, 0.0456, 0.7463], ["O", 0.2412, 0.7229, 0.7389], ["Zn", 0.9171, 0.7994, 0.756], ["O", 0.1113, 0.9144, 0.8925], ["Zn", 0.1028, 0.2556, 0.691], ["Zn", 0.6621, 0.5916, 0.7878], ["O", 0.9616, 0.776, 0.9558], ["O", 0.1324, 0.3259, 0.8586], ["O", 0.0496, 0.1606, 0.5593]]}, "definitions": "The barrier for holes is the channel's valence edge less the insulator's, and that for electrons is the insulator's conduction edge less the channel's. By our own rule, the glass's valence edge passes over one filled level for every 20 anions, which in oxides usually puts it 0.2 to 0.7 eV under the highest, and with nitrogen can put it further. Its conduction edge passes over up to as many empty levels that are spread over fewer than ten atoms.", "run_times": ["r²SCAN and HSE06 on the channel's crystal in our DFT code (8 atoms): 26 s on 16 vCPUs (Intel Xeon).", "melt, quench and vibrations of the glass with PET-MAD, 6 runs (108 atoms): 2,023 to 2,777 s each on 4 vCPUs (AMD EPYC).", "r²SCAN relaxation of the glass in our DFT code, 6 runs (108 atoms): 214 to 611 s each on 16 vCPUs (AMD EPYC, Intel Xeon).", "levels of the glass in our DFT code, once with HSE06 and twice with dielectric-dependent PBE0, 6 runs (108 atoms): 543 to 643 s each on 16 vCPUs (Intel Xeon).", "melt and quench of the insulator on the channel with PET-MAD, 10 runs (221 atoms): 904 to 1,437 s each on 16 vCPUs (AMD EPYC).", "r²SCAN relaxation of the stack in our DFT code, 10 runs (221 atoms): 202 to 456 s each on 16 vCPUs (AMD EPYC, Intel Xeon)."]}